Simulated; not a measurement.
{"step": "Si–Si + a free H atom → Si• + H–Si, or a bridge of H", "site": "a vacancy of O", "place": "5.0 Å into the amorphous SiO₂ from interface 1, Si(110) under SiO₂", "stack": "SiO₂ on Si(110)", "series": ["the reactions of one O vacancy (at O209, a vacancy of O) in a stack of SiO₂ on Si(110), by the reagent", "the step Si–Si + a free H atom → Si• + H–Si, or a bridge of H, at the O vacancy of amorphous SiO₂ in a stack of SiO₂ on Si(110), by its depth at interface 1, Si(110) under SiO₂"], "model": "The clean cell has 231 atoms and is 10.9 × 11.5 Å in the plane. It repeats 19 Å of Si and 12 Å of amorphous SiO₂, with no vacuum. In the plane the Si has r²SCAN's lattice constant (a = 5.444 Å). The film is one small, fully bonded network of about 2.3 g/cm³, which stands in for the glass. The channel's atoms with one, two and three bonds to O number 10, 1 and 0 at interface 1, and 10, 0 and 0 at interface 2. The cell is one of 48 networks that were annealed by switching bonds under a model of springs, with six H atoms on chosen sorts of site. The learned potential PET-MAD relaxed the lowest, and r²SCAN chose among eight for a low energy, a clean gap, a small field in the channel and a usual density. The cell was aged until 47 anneals and pushes with PET-MAD proposed nothing that r²SCAN put 0.01 eV lower. r²SCAN then relaxed its atoms and its period. A real interface has many local structures, and this is only one.", "method": "Plane-wave PAW DFT in our DFT code, with waves that fade out about a cutoff of 510 eV and end at 561, the one k-point (¼, ¼, ¼) and 0.01 eV of Gaussian smearing. A model of springs sketched routes for this step, with its possible partners and the sides from which they meet. A learned potential followed those, and proposed 2 routes. The meta-GGA r²SCAN took a single point at each one's top, and relaxed the ends of each, with all atoms free in a fixed lattice. It ran a climbing-image nudged elastic band of five inner images on 1 of them. The screened hybrid HSE06 then relaxed that route's ends and band again. The values in the double range-separated hybrid HISS and the long-range corrected hybrid LC-ωPBE are single points on HSE06's structures. The values in r²SCAN+rVV10 and the GGA RPBE are single points on r²SCAN's structures. The periodic images of each stage's fitted dipole are removed by this study's own model of layered dielectrics. Every functional's start, top and end were solved with a search for lower electronic states. This is one step at one site of one model, and another mechanism can be lower. The energies have no vibrations, tunnelling or temperature.", "known_errors": "Against 10 measured activation energies of H₂'s reaction with dangling bonds and of the H's loss, with zero-point terms, HSE06 was 0.35 eV off on average (16% of their size). That missed our marks, but beat predicting no change between like cases. The others' mean misses were: HISS 0.36 eV (17%), r²SCAN 0.39 eV (18%). At the Si and Ge of a channel, its barriers counted from H₂ in the gas were on average 0.33 eV too low (21%), and its energies to free an H atom 0.48 eV too high (18%). Some of the measured barriers count from H₂ dissolved in the oxide, which could move that first error by 0.1 eV (6%) either way. Those are all in Si, SiGe, SiC or SiO₂, and no other material's, passivant's or step's energy was checked. In 162 cases drawn at random, a wider search from another seed found a top over 0.1 eV lower in r²SCAN for 11, by up to 1.05 eV (65% of its barrier). In 124 cases, VASP's r²SCAN barrier on the same structures differed by 0.01 eV on average (0.9%). A site alone was relaxed once from the clean stack's structure, with no search for lower forms. ", "conventions": "The reaction energy is the end's less the start's. Each is this route's own local minimum, with the reactants or the products side by side, and their lowest form can lie well under it. Atoms keep their numbers in the clean stack, but for added ones and the site's own H, which follow those, and z runs across the layers. Each near atom is given in one periodic image, so a bond may cross the cell's edge. An IAO charge is an atom's charge in our DFT code's intrinsic atomic orbitals.", "bonds_in_HSE06": {"broken": ["Si136–Si158"], "formed": ["Si158–H232"]}, "reaction_energy_eV": {"HSE06": -1.47, "HISS": -1.59, "r²SCAN": -1.49, "r²SCAN+rVV10": -1.46, "RPBE": -1.38}, "eV over the neutral site alone and a free H atom": {"start": {"HSE06": 0.13, "HISS": 0.11, "LC-ωPBE": 0.11, "r²SCAN": -0.03, "r²SCAN+rVV10": -0.11, "RPBE": 0.28}, "end": {"HSE06": -1.34, "HISS": -1.48, "r²SCAN": -1.52, "r²SCAN+rVV10": -1.57, "RPBE": -1.11}}, "agreement_of_the_functionals": {"spread_of_the_barrier": "0.86 eV, or 76% of HSE06's barrier", "all_give_the_reaction_energy_one_sign": true}, "paths": {"HSE06": {"distance_along_it_angstrom": [0.0, 0.81, 2.29, 2.97, 3.88, 4.88], "uncorrected_energy_eV": [0.0, 0.04, 0.08, 0.17, -1.29, -1.47], "lengths_angstrom": {"Si136–Si158": [2.39, 2.38, 2.38, 2.38, 2.64, 3.43, 3.68], "Si158–H232": [3.18, 3.07, 2.84, 2.49, 1.69]}}, "r²SCAN": {"distance_along_it_angstrom": [0.0, 0.85, 1.71, 2.76, 4.35, 5.48], "uncorrected_energy_eV": [0.0, 0.05, 0.09, 0.19, -1.27, -1.49], "lengths_angstrom": {"Si136–Si158": [2.38, 2.38, 2.38, 2.37, 2.56, 3.38, 3.66], "Si158–H232": [3.17, 3.08, 2.95, 1.67]}}}, "hydrogen's_vibrations_in_r²SCAN": {"moving_atoms_with_all_others_held": ["H232"], "harmonic_modes_per_cm": {"start": [224, 269, 476], "top": [727, 797, 1256], "end": [811, 862, 2373]}, "note": "The top's unstable mode needs atoms that are held here, so it isn't among these, and the top's zero-point term keeps a mode too many.", "zero_point_energy_to_add_eV": {"barrier": {"H": 0.112, "D": 0.079}, "reverse_barrier": {"H": -0.078, "D": -0.055}, "reaction_energy": {"H": 0.191, "D": 0.135}}}, "rates": {"about": "Estimates as (kT/h) exp(−barrier/kT), with any zero-point term above, and with no entropy or tunnelling. They are for atoms that already lie as at that end, so the supply of a reactant isn't in them. A barrier under 0.15 eV has none, nor has a path with no top between its ends, or an end that is held or that lies over a dip. The isotope ratio is from the harmonic partition functions of the modes above. An error of 0.1 eV is a factor of 18 at 125 °C, and of 6 at 400 °C.", "forward at 125 °C": {"spread_in_decades": 10.9, "rate_over_that_with_D_for_every_moving_H": 0.6}, "forward at 400 °C": {"spread_in_decades": 6.4, "rate_over_that_with_D_for_every_moving_H": 0.8}, "reverse at 125 °C": {"spread_in_decades": 13.8, "rate_over_that_with_D_for_every_moving_H": 1.9}, "reverse at 400 °C": {"spread_in_decades": 8.2}}, "electrons_in_HSE06": {"start": {"iao_charges": {"H232": 0.01, "Si158": 1.37}, "hirshfeld_spins": {"H232": 0.78}, "localised orbitals over the valence edge of Si": [{"eV": -2.44, "spin": "down", "filling": 1.0, "largest_shares": {"Si158": 0.19, "Si136": 0.18, "O223": 0.09, "O229": 0.07}}, {"eV": -2.32, "spin": "up", "filling": 1.0, "largest_shares": {"H232": 0.15, "Si136": 0.14, "Si158": 0.14, "O206": 0.07}}]}, "top": {"iao_charges": {"H232": -0.13, "Si158": 1.46, "Si136": 1.32}, "hirshfeld_spins": {"H232": 0.3, "Si158": 0.15, "Si136": 0.14, "O230": 0.11}, "localised orbitals over the valence edge of Si": [{"spin": "up", "filling": 1.0, "largest_shares": {"Si136": 0.21, "Si158": 0.11, "O223": 0.06, "O230": 0.05}}, {"eV": -0.99, "spin": "down", "filling": 1.0, "largest_shares": {"H232": 0.16, "Si136": 0.15, "Si158": 0.11, "O223": 0.04}}, {"eV": 0.02, "spin": "down", "filling": 0.0, "largest_shares": {"H232": 0.37, "Si136": 0.14, "O230": 0.1, "O206": 0.1}}]}, "end": {"iao_charges": {"H232": -0.18, "Si158": 1.58, "Si136": 1.39}, "hirshfeld_spins": {"Si136": 0.65}, "localised orbitals over the valence edge of Si": [{"eV": -0.5, "spin": "up", "filling": 1.0, "largest_shares": {"Si136": 0.57, "O223": 0.09}}]}}, "ends_in_HSE06": {"start": [{"atom": "H232", "bonds_angstrom": {}}, {"atom": "Si158", "bonds_angstrom": {"O162": 1.625, "O230": 1.629, "O206": 1.646, "Si136": 2.386}, "bond_angles_degrees": [90.3, 105.6, 107.4, 111.0, 118.3, 122.5]}, {"atom": "Si136", "bonds_angstrom": {"O182": 1.62, "O223": 1.625, "O229": 1.646, "Si158": 2.386}, "bond_angles_degrees": [92.7, 100.7, 107.9, 108.4, 108.9, 135.8]}], "end": [{"atom": "H232", "bonds_angstrom": {"Si158": 1.453}}, {"atom": "Si158", "bonds_angstrom": {"H232": 1.453, "O206": 1.611, "O230": 1.615, "O162": 1.628}, "bond_angles_degrees": [106.6, 107.2, 107.8, 109.4, 112.0, 113.9]}, {"atom": "Si136", "bonds_angstrom": {"O223": 1.627, "O229": 1.64}, "bond_angles_degrees": [106.5, 109.3, 109.8]}]}, "near_atoms_in_HSE06_angstrom": {"start": {"H232": [1.25, 1.41, -0.26], "Si158": [-1.21, 0.0, -1.69], "O230": [-1.25, 1.43, -0.91], "O206": [0.34, -0.5, -1.94], "O162": [-1.9, -1.07, -0.68], "O218": [0.98, -0.77, 2.18], "Si151": [-2.32, -1.41], "O196": [-1.14, -2.13, 1.69], "O195": [-2.76, -0.05], "Si145": [2.53, -0.35, 2.1], "Si135": [-0.18, 2.89], "O164": [3.17, -0.9, 0.72], "O185": [2.55, 1.25, 2.09], "Si131": [-1.49, 2.96, -1.31], "Si141": [1.11, -0.33, -3.37], "O220": [2.39, 0.62, -3.13], "O217": [3.35, 2.17], "O214": [4.09, 1.18, -0.6], "Si153": [2.46, 2.84, 2.09], "Si136": [-0.02, -4.04], "O165": [3.17, -2.82], "O229": [-0.02, 0.25, -4.39], "O224": [2.81, 3.12, -1.89], "O168": [3.13, 3.33, 0.71], "Si133": [3.79, 2.77, -0.65], "O223": [-1.93, -1.59, -4.28], "Si156": [-2.92, -2.75, -3.77], "O182": [-2.52, -5.07], "O191": [-2.06, -3.28], "Si157": [-3.03, 1.58, -6.41]}, "top, those over 0.1 Å from the start": {"H232": [0.0, 0.0, 0.0], "Si158": [-0.05], "O206": [0.4, -0.67, -2.06], "O185": [2.44, 1.23], "Si141": [1.16, -0.35, -3.48], "Si136": [-1.57, 0.04, -3.97]}, "end, those over 0.1 Å from the start": {"H232": [0.43, 0.26, 0.41], "Si158": [-0.45, 0.0, -0.71], "O230": [-1.22, 1.39, -1.02], "O162": [-1.58, -1.11, -0.35], "O218": [1.04, -1.02, 2.29], "Si151": [-2.28, -1.51, 1.04], "O196": [-1.21, -2.29, 1.98], "O195": [-2.77, -0.15, 1.77], "Si145": [2.53, -0.44, 2.14], "Si135": [-0.16, -1.74, 3.07], "O185": [1.15, 2.04], "O214": [4.0, 1.11, -0.59], "Si153": [2.75, 2.09], "Si136": [-1.69, 0.13, -4.18], "O229": [-0.07, 0.35, -4.34], "O223": [-1.94, -1.47, -4.1], "O182": [-2.44, 0.74, -5.46], "Si157": [-3.07, 1.67, -6.6]}}, "other_routes_in_r²SCAN": ["Its start had the H atom bonded to the stack, and not free."], "run_times": ["r²SCAN relaxation in our DFT code (231 atoms): 48 s on 16 vCPUs (AMD EPYC).", "r²SCAN single point with a search for lower states in our DFT code, 5 runs (230 to 231 atoms): 91 to 507 s each on 16 vCPUs (AMD EPYC, Intel Xeon).", "sketches of the reaction's routes from a model of springs: 4 s on 2 vCPUs (AMD EPYC).", "searches for saddles and their ends with a learned potential, and not DFT (231 atoms): 45 s on one shared H100.", "r²SCAN single point in our DFT code, 2 runs (231 atoms): 74 to 124 s each on 16 vCPUs (AMD EPYC).", "r²SCAN relaxation of a reaction's end in our DFT code, 5 runs (230 to 231 atoms): 98 to 421 s each on 16 vCPUs (AMD EPYC, Intel Xeon).", "r²SCAN elastic band in our DFT code (231 atoms): 5,759 s on 16 vCPUs (Intel Xeon).", "HSE06 relaxation in our DFT code (231 atoms): 241 s on 16 vCPUs (AMD EPYC).", "HSE06 single point with a search for lower states in our DFT code, 4 runs (231 atoms): 33 to 36 s each on one H100.", "HSE06 relaxation of a reaction's end in our DFT code, 3 runs (230 to 231 atoms): 330 to 668 s each on 16 vCPUs (AMD EPYC, Intel Xeon).", "HSE06 elastic band in our DFT code (231 atoms): 329 s on one H100.", "HSE06 single point with a search for lower states in our DFT code (230 atoms): 961 s on 16 vCPUs (AMD EPYC).", "HISS single point with a search for lower states in our DFT code, 4 runs (231 atoms): 43 to 59 s each on one H100.", "HISS single point with a search for lower states in our DFT code (230 atoms): 1,282 s on 16 vCPUs (Intel Xeon).", "RPBE single point with a search for lower states in our DFT code, 5 runs (230 to 231 atoms): 56 to 379 s each on 16 vCPUs (AMD EPYC, Intel Xeon).", "r²SCAN+rVV10 single point with a search for lower states in our DFT code, 5 runs (230 to 231 atoms): 77 to 466 s each on 16 vCPUs (AMD EPYC, AMD EPYC 9755, Intel Xeon).", "LC-ωPBE single point with a search for lower states in our DFT code, 5 runs (230 to 231 atoms): 61 to 97 s each on one H100.", "r²SCAN displacements of hydrogen in our DFT code, 3 runs (231 atoms): 537 to 930 s each on 16 vCPUs (Intel Xeon)."]}